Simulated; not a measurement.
{"formula": "Ba6AuI3Br2", "space_group": "C2/m", "property": "relaxed structure and formation energy", "method": {"name": "r²SCAN+rVV10", "program": "dft"}, "notes": ["A learned potential took the relaxation's first steps, and DFT finished it. No distortion of lower symmetry was looked for, except any that an order of spins or orbitals brings, so the crystal may be unstable against one.", "The values with spin–orbit coupling rest on a further run, with no atom moved and the spins started along c. All the others leave it out.", "The hull is built from a list of measured and predicted phases of these elements, in the same method. Most of those were relaxed by a learned potential and then loosely by DFT, which in a few left the potential's cell as it was.", "In our tests the cohesive energies of 22 transition metals missed by 0.4 eV per atom on average, and a compound carries its elements' errors in proportion.", "The states at the Fermi level are averaged over about 0.1 eV.", "A label such as Ba1 counts that element's sites, in the structure's order.", "The formation energy is relative to bcc Ba, fcc Au, solid I₂ and solid Br₂.", "Our list of phases has no other structure of this formula, so none was compared.", "Without a U, r²SCAN+rVV10 can turn an insulating oxide or halide with moments into a metal.", "r²SCAN+rVV10 can give a metal moments that are too large, or that the real one lacks, and can choose the wrong order."], "values": {"formation_energy_eV_per_atom": -1.553, "energy_above_hull_meV_per_atom": 36, "cohesive_energy_eV_per_atom": 3.59, "band_gap_eV": 0.0, "states_at_fermi_level_per_eV_per_atom": 0.57, "unenhanced_sommerfeld_coefficient_mJ_per_K2_per_mol_of_atoms": 1.35, "density_g_per_cm3": 5.47, "volume_Å3_per_atom": 39.53, "magnetic_order": "antiferromagnetic", "kind_of_order_is_decided_in_this_method": true, "net_moment_μB_per_formula_unit": 0.0, "formation_energy_with_spin_orbit_eV_per_atom": -1.548, "band_gap_with_spin_orbit_eV": 0.0, "states_at_fermi_level_with_spin_orbit_per_eV_per_atom": 0.6, "dimensions_of_bonding": 3, "is_polar": false, "nearest_neighbours_Å": {"Ba–Au": 3.22, "Ba–Br": 3.33, "Ba–I": 3.5}, "neighbours": {"Ba1": "1 Au at 3.26 Å, 2 Br at 3.34 Å and 3 I (2 at 3.53 and 1 at 3.56 Å)", "Ba2": "1 Au at 3.22 Å, 2 Br at 3.33 and 3.34 Å and 3 I (2 at 3.50 and 1 at 3.53 Å)", "Au": "6 Ba (4 at 3.22 and 2 at 3.26 Å) [octahedron]", "I1": "6 Ba (4 at 3.50 and 2 at 3.56 Å)", "I2": "6 Ba (2 at 3.50 and 4 at 3.53 Å)", "Br": "6 Ba (2 at 3.33 and 4 at 3.34 Å)"}, "lowest_mixture_of_other_formulas": [{"formula": "BaIBr", "space_group": "Pnma", "share_of_atoms": 0.5, "formation_energy_eV_per_atom": -2.372, "structure_is_from": "the Materials Project"}, {"formula": "Ba2AuI", "space_group": "R-3m", "share_of_atoms": 0.333, "formation_energy_eV_per_atom": -1.208, "structure_is_from": "OQMD"}, {"formula": "Ba", "share_of_atoms": 0.167}], "energy_above_that_mixture_meV_per_atom": 36}, "structure": {"cell": {"a": 8.264, "b": 14.233, "c": 8.516, "beta": 108.71}, "sites": [["Ba", "4i", 0.2461, 0, 0.7682], ["Ba", "8j", 0.2358, 0.1615, 0.2246], ["Au", "2a", 0, 0, 0], ["I", "2d", 0, 0.5, 0.5], ["I", "4h", 0, 0.1736, 0.5], ["Br", "4g", 0, 0.3345, 0]], "relaxed_in": "r²SCAN+rVV10", "before_relaxation": {"source": "a calculated one from the Alexandria database", "space_group": "C2/m", "cell": {"a": 8.428, "b": 14.555, "c": 8.733, "beta": 108.76}, "sites": [["Ba", "4i", 0.244, 0, 0.7723], ["Ba", "8j", 0.2334, 0.1596, 0.223], ["Au", "2a", 0, 0, 0], ["I", "2d", 0, 0.5, 0.5], ["I", "4h", 0, 0.1751, 0.5], ["Br", "4g", 0, 0.334, 0]]}}, "notes_on_the_results": {"notes": ["Through its 3 I and 2 Br, each Ba shares edges with 8 Ba, and corners with 9 Ba (Ba–Br/I–Ba 82 to 180°). That count leaves out Au."], "on_the_method": {"known_error": "On compounds with a large volume per atom in our tests, it missed measured formation enthalpies by 0.06 eV per atom and volumes by 1.7% on average. Its competing phases and elements may have used any of our builds. Put on one zero, their energies agreed within 0.13 meV per atom in nine of ten, but about one magnetic run in fifty ended in another state."}}, "run_times": {"relaxation_and_ground_state": ["The learned potential PET-MAD, first guess at the structure, which DFT may not use (12 atoms): 14 s on 4 vCPUs (AMD EPYC).", "r²SCAN+rVV10 single point (12 atoms, 3×3×3 k-mesh, spin-polarised): 41 s on 4 vCPUs (Intel Xeon).", "r²SCAN+rVV10 single point, 9 runs (light settings): from 11 s (12 atoms, 80 k-points, spin-polarised) to 30 s (24 atoms, 40 k-points, spin-polarised) on 16 vCPUs, summing to 3.0 min.", "r²SCAN+rVV10 relaxation, 6 runs: from 31 s (12 atoms, 192 k-points, 3 steps) to 80 s (24 atoms, 96 k-points, spin-polarised, 3 steps) on 16 vCPUs (Intel Xeon), summing to 5.4 min.", "r²SCAN+rVV10 single point with band energies (24 atoms, 96 k-points, bands at 94 k-points, spin-polarised): 98 s on 16 vCPUs (AMD EPYC).", "r²SCAN+rVV10 single point with density of states (24 atoms, 24 k-points, 192-point k-mesh for the density of states, spin-polarised): 1.9 min on 16 vCPUs (Intel Xeon).", "r²SCAN+rVV10+SOC single point with density of states (24 atoms, 24 k-points, 192-point k-mesh for the density of states): 5.0 min on 16 vCPUs (Intel Xeon).", "Together these used 4.6 vCPU-hours."]}}